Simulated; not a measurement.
{"formula": "BaInBi4", "space_group": "F-43m", "property": "plasma frequency and Fermi velocity", "method": {"name": "r²SCAN+rVV10", "program": "The DFT code and BoltzTraP2 26.3.1", "known_error": "In our tests on 28 metals, its plasma frequencies missed the measured ones by 13% in the median and were mostly too high, most of all in the magnets Fe and FeSn, at 1.7 and 2.6 times the measured."}, "notes": ["BoltzTraP2 interpolated the bands from 249 irreducible k-points. The sums over the Fermi surface are at 300 K, without spin–orbit coupling. The plasma frequency is Drude's, unscreened. All electrons are taken to have one mean free path λ, which isn't calculated. Correlations that make electrons heavier are left out."], "values": {"plasma_frequency_eV": 5.3, "rms_fermi_velocity_1e5_m_per_s": 9.28, "resistivity_times_mean_free_path_1e-16_ohm_m2": 16.7}, "structure": {"cell": {"a": 9.39}, "sites": [["Ba", "4a", 0, 0, 0], ["In", "4c", 0.25, 0.25, 0.25], ["Bi", "16e", 0.6237, 0.6237, 0.6237]], "relaxed_in": "r²SCAN+rVV10", "starting_structure": "a calculated one from the Alexandria database"}, "ground_state": {"method": "r²SCAN+rVV10", "program": "dft", "energy_above_hull_meV_per_atom": 125, "magnetic_order": "none"}, "notes_on_the_results": {"notes": ["On their own k-mesh, these sums have 0.43 states per eV and atom at the Fermi level."]}, "run_times": {"this_property": ["r²SCAN+rVV10 single point with band energies, 3 runs (6 atoms, 6×6×6 k-mesh): from 7 s (bands at 20 k-points) to 13 s (bands at 104 k-points) on 4 vCPUs (AMD EPYC), summing to 29 s.", "r²SCAN+rVV10 single point with band energies, 4 runs (6 atoms, 6×6×6 k-mesh): from 8 s (bands at 249 k-points) to 25 s (bands at 320 k-points) on 16 vCPUs, summing to 67 s.", "BoltzTraP2, band interpolation and Boltzmann transport, 4 runs (6 atoms, 4 bands): from 10 s (20 irreducible k-points) to 12 s (249 irreducible k-points) on 4 vCPUs (AMD EPYC), summing to 44 s.", "Together these used 23 vCPU-minutes."]}}